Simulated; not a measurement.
{"formula": "Y3NiAg", "space_group": "C2/m", "property": "magnetic ground state among collinear orders", "method": {"name": "r²SCAN", "program": "dft", "known_error": "On metals with no moment on V to Ni or in an f shell in our tests, it told rightly whether a magnet has a net moment or is an antiferromagnet in 4 of 7, gave moments to 7 of 18 that have no magnetic order, and made weak magnets' moments several times too large. Its competing phases and elements may have used any of our builds. Put on one zero, their energies agreed within 0.13 meV per atom in nine of ten, but about one magnetic run in fifty ended in another state."}, "notes": ["The moments are spins alone, and a site's is that within a sphere whose radius is about 0.4 of its atom's shortest bond.", "A label such as Y1 counts that element's sites, in the structure's order.", "The polarisation is averaged over about 0.1 eV."], "caution": "Some of these results are doubtful; see the notes after them.", "structure": {"cell": {"a": 10.175, "b": 6.471, "c": 8.458, "beta": 117.22}, "sites": [["Y", "4i", 0.0327, 0, 0.2271], ["Y", "4i", 0.2891, 0, 0.6835], ["Y", "4i", 0.3199, 0, 0.126], ["Ni", "4g", 0, 0.3072, 0], ["Ag", "4h", 0, 0.286, 0.5]], "relaxed_in": "r²SCAN", "starting_structure": "a calculated one from the Alexandria database"}, "values": {"magnetic_order": "ferromagnetic", "kind_of_order_is_decided_in_this_method": false, "net_moment_μB_per_formula_unit": 0.63, "magnetisation_T": 0.059, "site_moments_μB": {"Y1": 0.07, "Y2": 0.07, "Y3": 0.06}, "spin_polarisation_at_fermi_level_percent": 13, "list_of_orders": [{"order": "parallel spins", "energy_meV_per_magnetic_atom": 0}, {"order": "no moments", "energy_meV_per_magnetic_atom": 7.2}]}, "ground_state": {"method": "r²SCAN", "program": "dft", "energy_above_hull_meV_per_atom": 64}, "notes_on_the_results": {"notes": ["By their coarse meshes of k-points, the list's energies can be several meV off.", "The magnetic order is undecided, since a rougher run with opposed spins, which are slight within the atomic spheres, ended near or below parallel spins and wasn't followed up. The values are for the lowest of the other states. DFT often gives a metal weak moments that the real one lacks, so this one's may not be real.", "No state is clearly lower than this one, of those found from ten collinear starts. The list's distances and energies, per Y, are from rougher runs with fewer k-points, on the structure relaxed from parallel spins. With the two compared states relaxed and with the full k-points, the best other state lies 7.0 meV per Y higher. One rougher run, whose opposed spins are slight within the atomic spheres, ended 2.9 meV per Y above parallel spins, and isn't counted among the other states. So parallel spins may lead by less or not at all."]}}